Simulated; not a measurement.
{"formula": "C8H10N4O4", "space_group": "P-1", "property": "spin–orbit splittings at the band edges", "method": {"name": "r²SCAN with spin–orbit coupling", "program": "dft", "known_error": "In our tests on 11 semiconductors with no atom heavier than tellurium, r²SCAN's split-off energies were typically 5% under the measured ones (in Carrier and Wei, arXiv:cond-mat/0403409), while its gaps are usually too narrow, and its spin splittings have had only one test against measurement (Sakano et al., arXiv:1205.3005)."}, "notes": ["The bands, and so the gap, were made self-consistent with spin–orbit coupling, with no atom moved.", "The crystal has an inversion, which with time reversal keeps every level twofold, so no band's spins are split.", "Coordinates of k are in the reciprocal axes of the conventional cell.", "The remaining notes are on the crystal's structure and ground state.", "In a crystal of molecules, the gap in r²SCAN+rVV10 was typically 35 to 45% narrower than by G₀W₀ in our tests."], "values": {"r²SCAN_gap_without_the_coupling_eV": 2.84, "r²SCAN_gap_with_the_coupling_eV": 2.84, "valence_top_at": "near k = (−0.43, 0.28, 0.31)", "conduction_bottom_at": "near k = (0.21, 0.08, −0.49)", "valence_spin_splitting_meV": 0, "valence_spin_splitting_coefficient_α_eV_Å": 0, "conduction_spin_splitting_meV": 0, "conduction_spin_splitting_coefficient_α_eV_Å": 0}, "structure": {"cell": {"a": 8.17, "b": 8.052, "c": 8.391, "alpha": 111.45, "beta": 99.7, "gamma": 109.91}, "sites": [["C", "2i", 0.0406, 0.1986, 0.2985], ["C", "2i", 0.1095, 0.7686, 0.6362], ["C", "2i", 0.1513, 0.3926, 0.9179], ["C", "2i", 0.1614, 0.8406, 0.5161], ["C", "2i", 0.2385, 0.2842, 0.9821], ["C", "2i", 0.3199, 0.644, 0.6269], ["C", "2i", 0.372, 0.7145, 0.5054], ["C", "2i", 0.3853, 0.2468, 0.9105], ["H", "2i", 0.0155, 0.7005, 0.8876], ["H", "2i", 0.0009, 0.3114, 0.8689], ["H", "2i", 0.0982, 0.9226, 0.4737], ["H", "2i", 0.192, 0.539, 0.0294], ["H", "2i", 0.1964, 0.4139, 0.8095], ["H", "2i", 0.2793, 0.0168, 0.1734], ["H", "2i", 0.3092, 0.8872, 0.2693], ["H", "2i", 0.3858, 0.5648, 0.672], ["H", "2i", 0.4791, 0.693, 0.4516], ["H", "2i", 0.4498, 0.876, 0.0825], ["O", "2i", 0.1306, 0.129, 0.3614], ["O", "2i", 0.2957, 0.8975, 0.1544], ["O", "2i", 0.4361, 0.3085, 0.8056], ["O", "2i", 0.4492, 0.1431, 0.9693], ["N", "2i", 0.0716, 0.254, 0.1669], ["N", "2i", 0.1878, 0.6696, 0.6916], ["N", "2i", 0.2026, 0.2214, 0.0988], ["N", "2i", 0.2919, 0.8122, 0.4497]], "relaxed_in": "r²SCAN+rVV10", "starting_structure": "a measured one from the Crystallography Open Database"}, "ground_state": {"method": "r²SCAN+rVV10", "program": "dft", "energy_above_hull_meV_per_atom": 236, "magnetic_order": "none"}, "notes_on_the_results": {"notes": ["Without the coupling, neither edge is a threefold level that lies clear of the other bands, so no split-off energy is given.", "The remaining notes are on the crystal's structure and ground state.", "Its volume ends 6% smaller than in the measured structure from which it began. The calculation leaves out thermal and zero-point expansion."]}, "run_times": {"this_property": ["r²SCAN single point, 2 runs (52 atoms): 9 s (3×3×3 k-mesh) and 18 s (96 k-points) on 16 vCPUs (AMD EPYC).", "r²SCAN single point with band energies, 3 runs (52 atoms, 3×3×3 k-mesh): from 10 s (bands at 30 k-points) to 19 s (bands at 119 k-points) on 16 vCPUs, summing to 44 s.", "r²SCAN+SOC single point with band energies (52 atoms, 3×3×3 k-mesh, with a search for the band edges over many further k-points): 20 s on 16 vCPUs (AMD EPYC).", "Together these used 24 vCPU-minutes."]}}